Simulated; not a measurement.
{"formula": "AgIr(SO4)2", "space_group": "C2/m", "property": "point defect", "of": {"defect": "O vacancy", "site": ["O", "4i", 0.2884, 0, 0.8865]}, "method": {"name": "r²SCAN supercell at one k-point, searched from several starting structures in PBEsol, corrected for its size, and set against HSE06's band edges", "program": "VASP 6.6.1, with our DFT code for the band edges and the permittivity, and pydefect 0.10.1 for the correction", "known_error": "Seven anion vacancies' levels were 0.6 eV from measured ones on average; formation energies were 0.5 eV off for Schottky and Frenkel pairs, nearly all in halides, and a like calculation of neutral oxygen vacancies was 0.8 eV off."}, "notes": ["O₂ is taken as no richer than at 1000 K and 1 bar, and all else is at 0 K.", "In such a compound of Ir, HSE06's gap may be too wide as well as too narrow, and the levels' depths err with it. The edges' error also passes into the formation energies of charged states, and of those with a shallow or localised carrier.", "The remaining notes are on the crystal's structure and ground state.", "r²SCAN puts Cu's and Ag's filled d levels too high, so such a compound's gap is typically 0.8 to 1.5 eV too narrow, and can close."], "caution": "Some of these results are doubtful; see the notes after them.", "structure": {"cell": {"a": 7.971, "b": 5.164, "c": 7.334, "beta": 93.21}, "sites": [["Ag", "2a", 0, 0, 0], ["Ir", "2c", 0, 0, 0.5], ["S", "4i", 0.3666, 0, 0.7143], ["O", "4i", 0.2544, 0, 0.5464], ["O", "4i", 0.2884, 0, 0.8865], ["O", "8j", 0.0209, 0.2643, 0.2932]], "relaxed_in": "r²SCAN", "starting_structure": "a calculated one, made by putting other elements into a structure from the Materials Project or the Crystallography Open Database and relaxing it with the learned potential PET-OMat"}, "values": {"host_band_gap_eV": 3.62, "stable_charges": [0], "further_charges_may_be_stable": true, "transition_levels": [], "formation_energy_with_fermi_level_at_valence_band_top_eV": {"0": 0.83}, "formation_energy_with_fermi_level_in_mid_gap_eV": 0.83, "growth_for_these_energies": {"favours_the_defect": "most", "chemical_potentials_from_elements_at_0_K_eV": {"O": -1.35}, "in_equilibrium_with": ["solid IrO₂ from the Materials Project", "solid Ir₂S₃ from the Materials Project", "solid Ag₂S₂O₇ from the Materials Project"]}, "opposite_growth": {"chemical_potentials_from_elements_at_0_K_eV": {"O": -1.1}, "in_equilibrium_with": ["O₂ gas at 1000 K and 1 bar"], "adds_to_formation_energy_eV": 0.25}}, "ground_state": {"method": "r²SCAN", "program": "our DFT code", "energy_above_hull_meV_per_atom": 0, "magnetic_order": "none"}, "notes_on_the_results": {"notes": ["Charges from +2 to 0 were calculated, in a supercell of 96 atoms whose images lie 10.5 Å apart. There, at one mean-value k-point, away from Γ, VASP relaxed six defect structures with PBEsol, and then, with r²SCAN, the best at each charge that the defect held. A relaxation stops, often at its first step in the second functional, once it is predicted to gain under 4 meV more in the first or 8 meV in the second, and that gain is counted. One that runs out of steps may have up to 50 meV left. The size correction (after Kumagai and Oba) uses a static permittivity of 5.0 to 9.9 by axis. Of three sites it is on the one that is lowest at a charge of +2, by 0.18 and 0.24 eV in PBEsol. Its other charges were started only there, and on another site its levels may differ.", "Aligned by the mean electrostatic potential, HSE06's valence-band top lies 0.92 eV below r²SCAN's, and its conduction-band bottom 0.59 eV above r²SCAN's, whose gap is 2.11 eV with the supercell's settings. These values leave out spin–orbit coupling, which hardly changes the ground state's gap. Unless it is said below, a deep level stays put while those edges move, so its depth changes by that edge's shift.", "The defect is neutral at every Fermi level, with no level in the gap.", "At a charge of 0, its nearest S (at first 1.44 Å away) moves about 0.1 Å inwards.", "No run was made at a negative charge, since the search stops where PBEsol shows no level of the defect's own for more electrons, so such a state isn't ruled out.", "At a charge of +2, the S that has lost its O may regain a fourth bond by sharing an anion from nearby. Two thirds of such vacancies relaxed to that form in our runs, but no starting structure had it, and this one may have missed it. Of eight that missed it and were repeated in a larger supercell, two reached it there, in zircon-type YVO₄ and ScVO₄, and their energies fell by 1.7 and 1.0 eV. So here the energy at +2 may be too high, and a level too low or missing."]}, "run_times": {"this_property": ["Our DFT code, r²SCAN single point (12 atoms, 64 k-points): 7 s on 4 vCPUs (Intel Xeon 6975P-C).", "Our DFT code, HSE06 single point with band energies (12 atoms, 64 k-points, bands at 3 k-points): 55 s on 16 vCPUs (Intel Xeon).", "Our DFT code, r²SCAN single point with band energies (12 atoms, 147 k-points, bands at 4 k-points): 7 s on 4 vCPUs (AMD EPYC 9R45).", "Our DFT code, r²SCAN DFPT Γ-point phonons, permittivity and Born charges with their ground state (12 atoms, 96 k-points, further k-points of its own for the field's response): 40 s on 16 vCPUs (AMD EPYC).", "pydefect, finite-size charge corrections, 5 runs: 2 to 4 s each on 4 vCPUs (AMD EPYC), summing to 14 s.", "Its runs, timed or not, include those on the perfect crystal, and any on an element, but not those behind its hull of competing phases."]}}